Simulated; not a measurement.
{"formula": "Tl4Ta2S11", "space_group": "P-1", "property": "the gap in a hybrid made for molecules, with unscreened exchange at long range", "method": {"name": "a long-range corrected hybrid, starting from the crystal as relaxed in r²SCAN+rVV10", "program": "dft", "settings": {"hybrid": "LC-wPBE"}, "run_in": "LC-ωPBE", "as_run": ["The DFT code calculated the crystal as relaxed in r²SCAN+rVV10, with no atom moved, in LC-ωPBE, which has no exact exchange at short range and 100% at long range, on PBE."], "in_general": "CAM-B3LYP (Yanai et al., 2004) and LC-ωPBE (Vydrov and Scuseria, 2006) lack a crystal's screening. Spin–orbit coupling and zero-point motion are left out. Allowing for those, in our tests CAM-B3LYP's gaps were 1 to 3 eV too wide in semiconductors and main-group oxides, and LC-ωPBE's 4 to 5, reaching 5 and 7 with partly filled d shells. CAM-B3LYP was within about 1 eV in alkali halides and alkaline-earth fluorides. The DFT code gives the levels and the moments. Our own scripts find the band edges, taking levels between the k-mesh's points from a like hybrid of shorter range.", "caveats": ["Spin–orbit coupling, which is left out, may narrow this gap. In our tests on 202 insulators with thallium, pooled over methods from PBE and r²SCAN to hybrids and G₀W₀, it took 0.15 eV off the gap in the median, and up to 1.0."]}, "notes": ["The DFT code calculated the crystal as relaxed in r²SCAN+rVV10, with no atom moved, in LC-ωPBE, which has no exact exchange at short range and 100% at long range, on PBE."], "values": {"band_gap_by_LC-ωPBE_in_eV": 6.74}, "structure": {"cell": {"a": 7.716, "b": 8.872, "c": 13.251, "alpha": 73.02, "beta": 88.76, "gamma": 85.9}, "sites": [["Tl", "2i", 0.0035, 0.278, 0.3834], ["Tl", "2i", 0.2494, 0.5902, 0.9169], ["Tl", "2i", 0.2819, 0.0278, 0.9316], ["Tl", "2i", 0.4347, 0.2391, 0.522], ["Ta", "2i", 0.1644, 0.8887, 0.3105], ["Ta", "2i", 0.3824, 0.631, 0.198], ["S", "2i", 0.0295, 0.3208, 0.616], ["S", "2i", 0.0966, 0.9337, 0.7484], ["S", "2i", 0.1028, 0.5589, 0.1532], ["S", "2i", 0.1081, 0.8003, 0.1318], ["S", "2i", 0.1322, 0.1381, 0.1693], ["S", "2i", 0.2296, 0.9593, 0.4571], ["S", "2i", 0.2307, 0.5989, 0.3903], ["S", "2i", 0.3826, 0.5156, 0.685], ["S", "2i", 0.4583, 0.3467, 0.257], ["S", "2i", 0.4666, 0.8675, 0.2465], ["S", "2i", 0.4813, 0.2994, 0.9636]], "relaxed_in": "r²SCAN+rVV10", "starting_structure": "a measured one from the Crystallography Open Database"}, "notes_on_the_results": {"notes": ["Band gap (LC-ωPBE): 6.74 eV, indirect, from Γ to the zone-boundary point k = (0, 0, 0.5). At their nearest, the two edges' k-points lie 0.25 Å⁻¹ apart. The least direct gap is 6.81 eV, at a point near k = (0.15, −0.17, 0.03). Spin–orbit coupling, which is left out, may narrow this gap. In our tests on 202 insulators with thallium, pooled over methods from PBE and r²SCAN to hybrids and G₀W₀, it took 0.15 eV off the gap in the median, and up to 1.0. r²SCAN+rVV10's own gap is 1.59 eV, from a point near k = (−0.16, 0.21, 0.04) to the zone-boundary point k = (0, 0, 0.5), and its least direct gap is 1.64 eV. Here k is in the reciprocal axes of the conventional cell."]}, "run_times": {"this_calculation": ["LC-ωPBE single point (34 atoms, 8 k-points): 2.2 min on 32 vCPUs (AMD EPYC).", "The DFT code, double-range-separated hybrid single point with band energies (34 atoms, 8 k-points, bands at 8 k-points): 5.0 min on 32 vCPUs (AMD EPYC).", "Together these used 3.8 vCPU-hours."]}}